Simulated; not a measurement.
{"property": "binding energies and charge levels of a defect pair", "host": "monoclinic HfO₂", "formula": "HfO2", "space_group": "P2_1/c", "defect": "F on a site of O next to Lu on a site of Hf", "symbol": "F_O–Lu_Hf", "method": "The defects' values and the gaps are calculated by DFT, and not measured. The main ones are the hybrid HSE06's, with PBE0's and r²SCAN's beside them where those were obtained. The program is the DFT code, a plane-wave PAW code, at 420 eV, with one mean-value k-point in each supercell. In every functional the cell is held at r²SCAN's lattice, and the host's sites and the distances between them are r²SCAN's. At each charge r²SCAN relaxed many starts in the small cell (sites, bonds made or broken, spins and random moves), and the best of those in the main cell. HSE06 then relaxed the best few at the charges that might be stable, with further starts where a carrier might settle on one atom. PBE0, whose gap is wider, relaxed HSE06's lowest states again. Charged cells have Kumagai and Oba's correction (Phys. Rev. B 89, 195205), by our own code, with the static permittivity. Band edges are the perfect crystal's in the same functional, a hybrid's from a coarse mesh plus r²SCAN's change to a fine one, and they aren't shifted to the measured gap. As a check of the size, r²SCAN's lowest structures were relaxed again in the large cell. There is no spin–orbit coupling, dispersion term or vibrational energy. Each run's spin is collinear and fixed. Open shells with no net spin were tried only on dangling bonds in a covalent crystal, or where some moments had turned over by themselves. Holes on separate anions were mostly tried only with parallel spins, so their net spin is undecided.", "known_error": "Against 60 measured levels of pairs, most of them in Si and none a deep one in an oxide, this method's HSE06 missed by 0.09 eV on average and by at most 0.42, so close levels or spins may be in the wrong order, and 14 of the 60 came out metastable or at or beyond a band's edge. Against 18 measured binding energies HSE06 missed by 0.21 eV on average and by at most 0.74, nearly always binding too strongly. Other functionals' values weren't checked against measurements. Levels in wide-gap oxides and nitrides are probably less sure, since they move with the share of exact exchange. The large cell moved about 95% of r²SCAN's levels and bindings by 0.09 eV or less, though it tends to move a layered host's further. Searching 61 defects again, with three times the random moves, found a lower state in HSE06 for 5 of them, by 0.2 to 0.5 eV, and at 7 of 183 stable charges.", "definitions": "The two parts are nearest neighbours of their kinds of site, and an interstitial lies beside its partner or on an atom beside it. A binding energy is the separate parts' energy less the pair's, so it's positive where they attract. At a fixed charge the parts share it in the cheapest way that their counted states allow, which may leave a hole (h⁺) or an electron (e⁻) to the crystal. At a given Fermi level each has its own stable charge, and electrons come and go at that level. A neutral defect is the lowest of its neutral state and its charged ones with their carriers given to the crystal, at the band's edge or self-trapped. Each charge has the lowest sites, shape and spin that were found for it, so a level may join states on unlike sites. Levels are thermodynamic. Stable charges, structures and unlabelled values are HSE06's. A level at or just beyond an edge is of a localised state, and may lie inside the real gap, above all where HSE06's is too narrow. Another functional's values are for the same charges, from its own valence band, and may lie outside its own gap. They're left out where no such state was obtained in it, or its lowest isn't counted. A state isn't counted if a carrier has over 30% of its weight spread on the far half of the atoms, so shallow, hydrogen-like levels are missing, and such a donor or acceptor shows as charged across the gap. Nor is one in which the host breaks down at an extreme charge, by joining its anions with more holes than the parts bring or by further atoms leaving their sites, though most that have a milder charge's shape do count, as do most pairs with v_O at +2. Such states weren't searched in full. A state's energy is its cell's less the perfect cell's, with its electrons exchanged at the valence band's top and no reservoir for its atoms. Its nearest atoms are in Å from its middle. An atom's moment is the spin in its share of the cell, which can be a neighbour's dangling bond's. A small v is a vacancy.", "notes_with_values_in_HSE06_unless_they_name_another_method": ["Some of these results are doubtful; see the notes after them."], "band_gap_eV": {"HSE06": 5.69, "PBE0": 6.45, "r2SCAN": 4.59}, "binding_energies": {"at_fixed_charge": [{"reaction": "F_O(+1) + Lu_Hf(0) → F_O–Lu_Hf(+1)", "binding_eV": {"HSE06": 0.24, "PBE0": 0.24}}, {"reaction": "F_O(+1) + Lu_Hf(-1) → F_O–Lu_Hf(0)", "binding_eV": {"HSE06": 0.5, "PBE0": 0.5, "r2SCAN": 0.49, "r2SCAN_in_the_large_cell": 0.5}}, {"reaction": "F_O(0) + Lu_Hf(-1) → F_O–Lu_Hf(-1)", "binding_eV": {"HSE06": 0.38, "PBE0": 0.38}}], "by_fermi_level_in_HSE06": [{"fermi_level": "the host's own trapped hole's", "reaction": "F_O(+1) + Lu_Hf(+1) + e⁻ → F_O–Lu_Hf(+1)", "doubt": "Undecided, since in HSE06 it would move by -0.8 eV with the rearranged states that aren't counted.", "binding_eV": {"HSE06": 0.11}}, {"fermi_level": "mid-gap", "reaction": "F_O(+1) + Lu_Hf(-1) → F_O–Lu_Hf(0)", "binding_eV": {"HSE06": 0.5}}, {"fermi_level": "the conduction band's bottom", "reaction": "F_O(-1) + Lu_Hf(-1) → F_O–Lu_Hf(-1) + e⁻", "binding_eV": {"HSE06": 0.34}}], "between_neutral_defects_in_HSE06": {"binding_eV": {"HSE06": 5.54}, "with_their_carriers_in_the_crystal": []}, "further_apart_in_r2SCAN": {"charge": 0, "about": "Some pairings beyond nearest neighbours, on the nearest pair's kinds of site, each relaxed once at its spin, with no search. A negative energy means that it's bound more strongly.", "pairings": [{"sites_apart_Å": 3.57, "energy_above_the_nearest_pair_eV": {"r2SCAN": 0.29}}, {"sites_apart_Å": 3.73, "energy_above_the_nearest_pair_eV": {"r2SCAN": 0.32}}, {"sites_apart_Å": 3.92, "energy_above_the_nearest_pair_eV": {"r2SCAN": 0.29}}, {"sites_apart_Å": 4.28, "energy_above_the_nearest_pair_eV": {"r2SCAN": 0.32}}, {"sites_apart_Å": 4.52, "energy_above_the_nearest_pair_eV": {"r2SCAN": 0.3}}, {"sites_apart_Å": 4.77, "energy_above_the_nearest_pair_eV": {"r2SCAN": 0.29}}, {"sites_apart_Å": 4.87, "energy_above_the_nearest_pair_eV": {"r2SCAN": 0.32}}, {"sites_apart_Å": 4.98, "energy_above_the_nearest_pair_eV": {"r2SCAN": 0.33}}]}}, "stable_charges_in_HSE06": [1, 0, -1], "charge_transition_levels": [{"transition": "(+1/0)", "above_valence_band_eV": {"HSE06": 0.22, "PBE0": 0.6}, "below_conduction_band_in_HSE06_eV": 5.46}, {"transition": "(0/-1)", "above_valence_band_eV": {"HSE06": 5.65, "PBE0": 6.06, "r2SCAN": 4.8, "r2SCAN_in_the_large_cell": 4.8}, "below_conduction_band_in_HSE06_eV": 0.04}], "levels_at_or_just_beyond_an_edge_in_HSE06": [{"transition": "(-1/-2)", "above_valence_band_eV": {"HSE06": 5.79, "PBE0": 6.2, "r2SCAN": 4.93, "r2SCAN_in_the_large_cell": 4.91}, "below_conduction_band_in_HSE06_eV": -0.1, "below_conduction_band_in_PBE0_eV": 0.25}], "parts_alone": {"F_O": {"stable_charges_in_HSE06": [1, 0, -1], "charge_transition_levels": [{"transition": "(+1/0)", "above_valence_band_eV": {"HSE06": 5.53, "PBE0": 5.93}, "below_conduction_band_in_HSE06_eV": 0.16}, {"transition": "(0/-1)", "above_valence_band_eV": {"HSE06": 5.65, "PBE0": 6.05}, "below_conduction_band_in_HSE06_eV": 0.04}]}, "Lu_Hf": {"stable_charges_in_HSE06": [1, 0, -1], "charge_transition_levels": [{"transition": "(+1/0)", "above_valence_band_eV": {"HSE06": 0.24, "PBE0": 0.62}, "below_conduction_band_in_HSE06_eV": 5.45}, {"transition": "(0/-1)", "above_valence_band_eV": {"HSE06": 0.49, "PBE0": 0.87}, "below_conduction_band_in_HSE06_eV": 5.2}]}}, "states": [{"method": "HSE06", "charge": 1, "stable_for_fermi_levels_eV": [0.0, 0.22], "net_spin_μB": 1, "structure": "One F lies on a 3-fold site of O, with 2 Hf at 2.12 to 2.27 Å, 1 Lu at 2.21 Å and 3 O at 2.51 to 2.74 Å. One Lu lies on a 7-fold site of Hf, with 6 O at 2.13 to 2.38 Å and 1 F at 2.21 Å. Those two atoms are 2.21 Å apart. Its largest moments, in μB, are 0.74 on O.", "energy_eV": {"HSE06": 748.163}, "of_which_Kumagai_Oba_correction_eV": 0.061, "nearest_atoms": ["F 0.64 0.84 -0.33", "Lu -0.64 -0.84 0.33", "Hf 2.43 1.94 -0.08", "O 1.22 -1.80 0.69", "O -1.31 -2.26 -1.13", "O -1.72 -2.30 1.58", "O -2.15 0.43 1.41", "Hf -0.19 1.49 -2.34", "O -1.67 0.36 -1.32", "O 0.28 0.07 2.33", "O 1.57 2.51 -1.95", "O 1.14 3.35 0.62", "O 1.00 -0.05 -2.94", "O 2.95 0.42 1.33", "O -1.21 2.98 -1.06", "O 3.38 0.35 -1.28"], "next_state_found": {"method": "HSE06", "higher_by_eV": {"HSE06": 0.09}, "net_spin_μB": 1, "structure": "One F lies on a 3-fold site of O, with 2 Hf at 2.13 to 2.27 Å, 1 Lu at 2.22 Å and 3 O at 2.52 to 2.72 Å. One Lu lies on a 7-fold site of Hf, with 6 O at 2.18 to 2.26 Å and 1 F at 2.22 Å. Those two atoms are 2.22 Å apart. Its largest moments, in μB, are 0.71 on O."}}, {"method": "HSE06", "charge": 0, "stable_for_fermi_levels_eV": [0.22, 5.65], "net_spin_μB": 0, "structure": "One F lies on a 3-fold site of O, with 2 Hf at 2.12 to 2.25 Å, 1 Lu at 2.22 Å and 3 O at 2.50 to 2.74 Å. One Lu lies on a 7-fold site of Hf, with 6 O at 2.13 to 2.31 Å and 1 F at 2.22 Å. Those two atoms are 2.22 Å apart.", "energy_eV": {"HSE06": 748.386}, "of_which_Kumagai_Oba_correction_eV": 0, "nearest_atoms": ["F 0.65 0.83 -0.37", "Lu -0.65 -0.83 0.37", "Hf 2.43 1.93 -0.09", "O 1.23 -1.80 0.63", "O -1.31 -2.28 -1.13", "O -1.74 -2.34 1.57", "O 0.19 -0.03 2.27", "Hf -0.19 1.48 -2.35", "O -2.23 0.43 1.37", "O -1.67 0.36 -1.34", "O 1.57 2.51 -1.96", "O 1.14 3.33 0.62", "O 1.00 -0.06 -2.96", "O 2.97 0.42 1.30", "O 3.38 0.33 -1.30", "O -1.21 2.97 -1.08"], "next_state_found": {"method": "HSE06", "higher_by_eV": {"HSE06": 0.07}, "net_spin_μB": 0, "structure": "One F lies on a 3-fold site of O, with 2 Hf at 2.14 to 2.24 Å, 1 Lu at 2.19 Å and 5 O at 2.43 to 2.77 Å. One Lu lies on a 7-fold site of Hf, with 6 O at 2.14 to 2.29 Å and 1 F at 2.19 Å. Those two atoms are 2.19 Å apart."}}, {"method": "HSE06", "charge": -1, "stable_for_fermi_levels_eV": [5.65, 5.69], "net_spin_μB": 1, "structure": "One F lies on a 3-fold site of O, with 2 Hf at 2.17 to 2.22 Å, 1 Lu at 2.22 Å and 4 O at 2.49 to 2.77 Å. One Lu lies on a 7-fold site of Hf, with 6 O at 2.13 to 2.31 Å and 1 F at 2.22 Å. Those two atoms are 2.22 Å apart. Its largest moments, in μB, are 0.28 on Hf.", "energy_eV": {"HSE06": 754.033}, "of_which_Kumagai_Oba_correction_eV": 0.089, "nearest_atoms": ["F 0.64 0.83 -0.37", "Lu -0.64 -0.83 0.37", "O 1.23 -1.82 0.62", "Hf 2.45 2.00 -0.12", "O -1.31 -2.29 -1.13", "Hf -0.19 1.46 -2.34", "O -1.74 -2.35 1.56", "O 0.19 -0.05 2.28", "O -2.23 0.40 1.37", "O -1.68 0.33 -1.33", "O 1.57 2.49 -1.97", "O 1.05 3.28 0.70", "O 1.00 -0.09 -2.95", "O -1.22 2.95 -1.08", "O 2.98 0.41 1.32", "O 3.39 0.29 -1.30"], "next_state_found": {"method": "HSE06", "higher_by_eV": {"HSE06": 0.11}, "net_spin_μB": 1, "structure": "One F lies on a 3-fold site of O, with 2 Hf at 2.10 to 2.30 Å, 1 Lu at 2.22 Å and 3 O at 2.50 to 2.72 Å. One Lu lies on a 7-fold site of Hf, with 6 O at 2.13 to 2.29 Å and 1 F at 2.22 Å. Those two atoms are 2.22 Å apart. Its largest moments, in μB, are 0.20 on Hf."}}, {"method": "HSE06", "charge": -2, "stable_for_fermi_levels_eV": null, "net_spin_μB": 0, "structure": "One F lies on a 3-fold site of O, with 1 Lu at 2.21 Å, 2 Hf at 2.21 Å and 5 O at 2.48 to 2.83 Å. One Lu lies on a 7-fold site of Hf, with 6 O at 2.13 to 2.31 Å and 1 F at 2.21 Å. Those two atoms are 2.21 Å apart.", "energy_eV": {"HSE06": 759.825}, "of_which_Kumagai_Oba_correction_eV": 0.374}, {"method": "HSE06", "charge": -3, "stable_for_fermi_levels_eV": null, "net_spin_μB": 1, "structure": "One F lies on a 3-fold site of O, with 1 Lu at 2.20 Å, 2 Hf at 2.20 to 2.26 Å and 5 O at 2.48 to 2.84 Å. One Lu lies on a 7-fold site of Hf, with 6 O at 2.13 to 2.29 Å and 1 F at 2.20 Å. Those two atoms are 2.20 Å apart. Its largest moments, in μB, are 0.20 on Hf.", "energy_eV": {"HSE06": 765.798}, "of_which_Kumagai_Oba_correction_eV": 0.735}, {"method": "HSE06", "charge": -4, "stable_for_fermi_levels_eV": null, "net_spin_μB": 0, "structure": "One F lies on a 3-fold site of O, with 2 Hf at 2.18 to 2.33 Å, 1 Lu at 2.19 Å and 4 O at 2.49 to 2.70 Å. One Lu lies on a 7-fold site of Hf, with 6 O at 2.13 to 2.28 Å and 1 F at 2.19 Å. Those two atoms are 2.19 Å apart.", "energy_eV": {"HSE06": 771.825}, "of_which_Kumagai_Oba_correction_eV": 1.298}], "search": {"charges_tried": [-6, -5, -4, -3, -2, -1, 0, 1, 2], "r2SCAN_relaxations_in_the_small_cell": 478, "r2SCAN_relaxations_in_the_main_cell": 31, "HSE06_relaxations": 26}, "host_crystal": {"lattice": "relaxed in r²SCAN", "primitive_cell_Å": ["5.1140 0.0000 -0.0063", "0.0000 5.1815 0.0000", "-0.8642 0.0000 5.2243"], "atoms_Å": ["Hf 0.8923 0.2168 1.5230", "Hf 3.3574 4.9648 3.6950", "Hf 3.7896 2.8075 1.0828", "Hf 0.4602 2.3740 4.1351", "O -0.1845 3.8465 2.7241", "O 4.4343 1.3350 2.4938", "O 4.0022 1.2557 5.1060", "O 0.2476 3.9258 0.1120", "O 1.6318 0.8613 3.4243", "O 2.6180 4.3202 1.7937", "O 2.1859 3.4521 4.4058", "O 2.0639 1.7294 0.8121"], "static_permittivity_in_r2SCAN_xx_yy_zz": [19.8, 18.3, 15.0], "supercells": {"small": {"atoms": 96, "nearest_image_Å": 10.6}, "main": {"atoms": 144, "nearest_image_Å": 12.4, "matrix": [[-1, 2, -1], [1, 2, 1], [2, -1, -1]], "k_point": [0.23, -0.23, -0.208]}, "large": {"atoms": 288, "nearest_image_Å": 15.9}}}, "notes_on_the_results": {"notes_with_values_in_HSE06_unless_they_name_another_method": ["As the cell gives it, F_O would also take the charge -2 within 0.3 eV of the conduction band. That isn't counted, as those electrons may be the host's own, and so may those of any level as near to that band.", "Lu_Hf(+2) has a state in which atoms of the host have joined or left their sites to take the further holes, which isn't counted. It would lie under the less positive charges for a Fermi level below 0.54 eV.", "In HSE06 the host traps a hole by itself, 0.10 eV from the band's edge, so a further one that a defect holds no more than 0.05 eV deeper isn't counted."]}, "run_times": ["search of many r²SCAN relaxations, four at a time, in the small cell, 12 runs (96 atoms): 1,400 to 4,329 s each on 16 vCPUs (AMD EPYC, Intel Xeon).", "r²SCAN relaxation, in the main cell, 40 runs: 79 to 514 s each on 8 vCPUs (AMD EPYC, Intel Xeon).", "HSE06 band edges, in the primitive cell (12 atoms): 17 s on 32 vCPUs (AMD EPYC).", "r²SCAN band edges, in the primitive cell, 2 runs (12 atoms): 8 to 42 s each on 32 vCPUs (AMD EPYC).", "HSE06 relaxation, in the main cell, 27 runs: 7 to 39 s each on one H100.", "r²SCAN relaxation, in the large cell: 94 s on 32 vCPUs (AMD EPYC).", "r²SCAN relaxation, in the large cell, 3 runs: 7 to 12 s each on one H100.", "PBE0 relaxation, in the main cell, 6 runs: 7 to 18 s each on one H100.", "PBE0 band edges, in the primitive cell (12 atoms): 15 s on 32 vCPUs (AMD EPYC)."]}